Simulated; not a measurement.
{"formula": "RbAuH2", "space_group": "I4/mcm", "property": "effective masses", "method": {"name": "r²SCAN without spin–orbit coupling or phonons, as the bare bands' conductivity masses, averaged over each edge's carriers at 300 K", "program": "The DFT code and BoltzTraP2 26.3.1", "known_error": "In our tests against HSE06 with spin–orbit coupling, r²SCAN's mean masses were 8% off for the electrons of 12 semiconductors and 13% off for the holes of nine, which were mostly too light."}, "notes": ["A carrier's mass is the harmonic mean over directions.", "The distance to the next band is the least at one k-point, among the states within 0.1 eV of the edge.", "Spin–orbit coupling on its heavy atoms can change the masses markedly.", "Coordinates of k are in the reciprocal axes of the conventional cell.", "The remaining notes are on the crystal's structure and ground state.", "The gap in r²SCAN is typically 20 to 30% too narrow, by our tests."], "caution": "The crystal's structure or ground state is in some doubt; see the notes after the results.", "structure": {"cell": {"a": 6.388, "c": 7.652}, "sites": [["Rb", "4a", 0, 0, 0.25], ["Au", "4d", 0, 0.5, 0], ["H", "8h", 0.1824, 0.6824, 0]], "relaxed_in": "r²SCAN", "starting_structure": "a calculated one, made by putting other elements into a structure from the Materials Project or the Crystallography Open Database and relaxing it with the learned potential PET-OMat"}, "values": {"electron_mass_mₑ": 0.34, "electron_masses_by_direction_mₑ": {"in the ab plane": 0.61, "along c": 0.18}, "electron_density_of_states_mass_mₑ": 0.4, "effective_density_of_conduction_states_at_300_K_per_cm3": 6.3e+18, "conduction_bottom_at": "zone-boundary point k = (0, 0, 1)", "distance_to_the_next_conduction_band_eV": 2.57, "hole_mass_mₑ": 0.72, "hole_masses_by_direction_mₑ": {"in the ab plane": 1.2, "along c": 0.4}, "hole_density_of_states_mass_mₑ": 2.2, "effective_density_of_valence_states_at_300_K_per_cm3": 8.4e+19, "valence_top_at": "near k = (0.29, 0, 0)", "distance_to_the_next_valence_band_eV": 0.88}, "ground_state": {"method": "r²SCAN", "program": "dft", "energy_above_hull_meV_per_atom": 0, "magnetic_order": "none"}, "notes_on_the_results": {"notes": ["The remaining notes are on the crystal's structure and ground state.", "Learned potentials relaxed some other structures of this formula and put them higher, and DFT didn't calculate them, so one may still be lower."]}, "run_times": {"this_property": ["r²SCAN single point with band energies, 3 runs (8 atoms, 75 k-points): from 4 s (bands at 1 k-point) to 15 s (bands at 180 k-points) on 4 vCPUs (AMD EPYC), summing to 24 s.", "r²SCAN single point with band energies, 4 runs (8 atoms, 75 k-points): from 5 s (bands at 248 k-points) to 7 s (bands at 251 k-points) on 16 vCPUs (AMD EPYC), summing to 24 s.", "BoltzTraP2, band interpolation and Boltzmann transport (8 atoms, 2 bands, 679 irreducible k-points): 20 s on 4 vCPUs (AMD EPYC).", "Together these used 9.3 vCPU-minutes."]}}